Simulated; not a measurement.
{"property": "formation energy and charge levels of a defect in a 2D semiconductor or insulator", "host": "monolayer MoSSe (Janus 2H)", "formula": "MoSSe", "defect": "an adatom of In on the Se face", "symbol": "In_ad", "series": ["Adatoms on the Se face, in monolayer MoSSe, with what is put in changing", "Monolayers with In as an adatom, with the host changing"], "method": "Plane-wave PAW DFT in our DFT code, on a free-standing monolayer that repeats only in its plane, with no symmetry and no vibrations. r²SCAN+rVV10 made 86 rough relaxations in a cell of 48 sites at one k-point, from different sites, remade bonds, random moves and net spins, and from the lowest neutral shapes among 120 relaxations in a learned potential. The search had no starts from the learned potential PET-MAD. In 3,051 other cases its starts gave a neutral form over 0.1 eV (4% of a typical gap) below the other first starts' in 1.0%, and such a form of another defect in 2.4%. That test covered only neutral states. r²SCAN+rVV10 relaxed the lowest few at each charge in the main cell of 108 sites at Γ, and HSE06, which has no dispersion here, relaxed the lowest few of those, and each charge's shape at the next. r²SCAN+rVV10 also tried HSE06's lowest. rev-vdW-DF2 relaxed only r²SCAN+rVV10's lowest, or failing that HSE06's. Each of these three functionals has its own lattice, which is held. Forces were brought under 0.025 eV/Å. The charges from −2 to +2 were tried. The screened hybrid is a single point on HSE06's structure. It is r²SCAN with a share of exact exchange that follows the sheet's calculated screening, from 6% at short range to 100% at long range. Spin–orbit coupling is only in the values that name it, which are single points with any moment along the normal. Each listed charge's lowest state in the main cell was tested by our DFT code's search for lower electronic states. A charged cell is corrected to a lone defect by our own form of the dielectric-slab correction (after Komsa and others, Phys. Rev. X 4, 031044), with r²SCAN+rVV10's static polarisabilities and the far atoms' potentials. VASP 6.6.1 repeated r²SCAN+rVV10's structures as single points.", "lab_check_and_known_error": "This kind missed its lab check for levels, sites and ionisation energies, and passed it for the type of doping. The levels were measured by tunnelling in Mo and W dichalcogenides on substrates, while these sheets are free, and are themselves uncertain by 0.1 to 0.35 eV. With spin–orbit shifts added, HSE06's one-electron levels missed 21 measured depths by 0.30 eV on average (14% of the gap, against a mark of 10%), mostly by being shallower, and ordered 87% of clearly different pairs rightly. Its charge transition levels missed 12 by 0.29 eV (15%), the screened hybrid's by 0.27 (14%), and both ordered only 55% rightly. HSE06 had the measured type of doping in 24 of 26 cases, and the site, shape or spin in 10 of 14, some of them measured on thicker crystals, and two hosts' ionisation energies missed by 3% on average. Before doubtful measurements were set aside those were 25 of 29, 10 of 15 and, for three hosts, 6%. No formation energy was checked against a measurement. In r²SCAN+rVV10, and mostly in Mo and W dichalcogenides, a cell about twice as large moved formation energies and levels by 0.02 eV on average (under 1% of the mean energy or gap), though a shallow carrier's can move by 0.2. In that functional VASP repeated 49 formation energies to 0.02 eV on average (0.7% of their mean size), and 99 levels to under 0.01 eV (0.3% of the gap). In 59 cases from across this kind, a search with three times the starts found an HSE06 state that was over 0.1 eV lower (4% of a typical gap) at 10 of 195 charges, by up to 0.85 eV, though at none in a Mo or W dichalcogenide.", "definitions": "A defect counts as named while its guests stay near their sites and no other atom leaves its own by most of a bond. Other defects of the same atoms, such as swaps, weren't searched in full. Charge transition levels are thermodynamic, between the lowest shapes and spins found at each charge, and include the weakly screened energy of charging a sheet in vacuum. Of the band gaps, only the screened hybrid's and G₀W₀'s have that energy too, so a level just beyond another method's edge (a negative depth) can be inside a free sheet's gap. The screened hybrid's depths can be a few tenths of an eV too large, as its gap is mostly wider than G₀W₀'s and lacks spin–orbit coupling. A substrate or a dielectric would narrow the gap, and make donors and acceptors shallower. A carrier spreads over the cell if its mean weight on the outer half of the atoms is over 60% of that on all. A charge that is only such a carrier isn't counted, and a method that doesn't hold a charge has no value for its levels. A defect that is positive at mid-gap acts as a donor, and one that is negative as an acceptor, while a neutral one may still be a deep trap. There two charges are given where a level lies within 0.1 eV, and a neutral defect's spread carrier counts as given up. The screening length is 2π times the in-plane polarisability. One-electron levels are Kohn–Sham eigenvalues above that method's valence band, aligned by the far atoms with no charge correction. They're among the ten bands on either side of the last filled one, less those that spread over the cell. Without spin or spin–orbit coupling each holds two electrons. HSE06's solid reservoirs have r²SCAN+rVV10's cells, which are scaled to its own minimum unless they hold layers, chains or molecules. In a limit that is rich in one of the host's elements, the monolayer sets the other's, and no further compound is considered. A method in which the monolayer is unstable against its elements has no such limits. Heights count from the bent sheet, and nearest atoms are in Å from the defect's middle, with z along the normal. Moments are Hirshfeld's. A small v is a vacancy.", "notes": ["In_ad(-1) is counted, in r²SCAN+rVV10 and the runs that start from it, with a net spin of 2 μB and another shape. There: One In lies 2.38 Å beyond the sheet's outer plane of atoms, bridging two atoms, with 2 Se at 2.90 Å.", "In_ad(-1) has another spin within 0.05 eV in HSE06, so its spin is undecided.", "In_ad(-1) has opposed moments in HSE06, which favours them, so it may be a broken-symmetry stand-in for the true spin state. Its largest moment is 0.5 μB there, and 0.4 in r²SCAN+rVV10.", "At the charge +2, r²SCAN+rVV10 didn't hold a further hole at the defect.", "At the charge -2, r²SCAN+rVV10 didn't hold a further electron at the defect."], "host_values": {"vacuum": "Energies count from the mean of the two faces' vacuum levels. In HSE06 that of the S face, at positive z, lies 0.78 eV above the Se face's.", "lattice_constants_Å": {"HSE06": [3.215], "r²SCAN+rVV10": [3.237], "rev-vdW-DF2": [3.236]}, "bonds_in_HSE06_Å": {"Mo–S": [2.4], "Mo–Se": [2.5]}, "band_gap_eV": {"HSE06": 2.1, "screened hybrid": 2.59, "r²SCAN+rVV10": 1.67, "rev-vdW-DF2": 1.61, "r²SCAN+rVV10 with spin–orbit coupling": 1.6, "G₀W₀ from r²SCAN, on HSE06's structure": 2.33}, "valence_band_from_the_vacuum_eV": {"HSE06": -6.07, "screened hybrid": -6.33, "r²SCAN+rVV10": -5.88, "rev-vdW-DF2": -5.86, "r²SCAN+rVV10 with spin–orbit coupling": -5.82}, "static_screening_length_in_r²SCAN+rVV10_Å": 46.3, "formation_energy_eV_per_formula_unit": {"HSE06": -2.58, "r²SCAN+rVV10": -2.38, "rev-vdW-DF2": -2.23}}, "formation_energy_when_neutral_eV": {"from solid In (I4/mmm)": {"HSE06": 1.54, "r²SCAN+rVV10": 1.53, "rev-vdW-DF2": 1.37, "r²SCAN+rVV10 in VASP": 1.52}}, "energy_released_as_the_free_neutral_atom_joins_the_sheet_eV": {"HSE06": 0.77, "r²SCAN+rVV10": 1.12, "rev-vdW-DF2": 1.06}, "charge_with_the_Fermi_level_at_mid_gap": {"HSE06": "+1", "screened hybrid": "+1", "r²SCAN+rVV10": "+1", "rev-vdW-DF2": "+1"}, "charges_stable_within_the_gap": {"HSE06": [1, 0], "screened hybrid": [1, 0]}, "charge_transition_levels": [{"transition": "(+1/0)", "from_the_vacuum_eV": {"HSE06": -4.58, "screened hybrid": -4.6, "r²SCAN+rVV10": -4.66, "rev-vdW-DF2": -4.74, "r²SCAN+rVV10 with spin–orbit coupling": -4.67, "r²SCAN+rVV10 in VASP": -4.66}, "above_the_valence_band_eV": {"HSE06": 1.48, "screened hybrid": 1.74, "r²SCAN+rVV10": 1.22, "rev-vdW-DF2": 1.13, "r²SCAN+rVV10 with spin–orbit coupling": 1.15}, "below_the_conduction_band_eV": {"HSE06": 0.62, "screened hybrid": 0.86, "r²SCAN+rVV10": 0.45, "rev-vdW-DF2": 0.49, "r²SCAN+rVV10 with spin–orbit coupling": 0.45}}, {"transition": "(0/-1)", "caution": "Some of these results are doubtful; see the notes after them.", "from_the_vacuum_eV": {"HSE06": -3.71, "screened hybrid": -3.73, "r²SCAN+rVV10": -3.87, "rev-vdW-DF2": -3.98, "r²SCAN+rVV10 with spin–orbit coupling": -3.87, "r²SCAN+rVV10 in VASP": -3.88}, "above_the_valence_band_eV": {"HSE06": 2.35, "screened hybrid": 2.61, "r²SCAN+rVV10": 2.01, "rev-vdW-DF2": 1.88, "r²SCAN+rVV10 with spin–orbit coupling": 1.94}, "below_the_conduction_band_eV": {"HSE06": -0.25, "screened hybrid": -0.02, "r²SCAN+rVV10": -0.34, "rev-vdW-DF2": -0.27, "r²SCAN+rVV10 with spin–orbit coupling": -0.35}, "notes_on_the_results": {"caution": ["At the charge -1, r²SCAN+rVV10 has another shape or spin than HSE06, and rev-vdW-DF2 starts from that."]}}], "agreement_of_the_methods": "HSE06, r²SCAN+rVV10 and rev-vdW-DF2 agree on the sign of the formation energy from the elements, and span 0.17 eV, or 11% of the largest. HSE06, screened hybrid, r²SCAN+rVV10 and rev-vdW-DF2 agree on its charge at mid-gap. From the vacuum, the 4 functionals' (+1/0) levels span 0.16 eV, or 8% of HSE06's gap. From the vacuum, the 4 functionals' (0/-1) levels span 0.27 eV, or 13% of HSE06's gap.", "states": [{"charge": 1, "method": "HSE06", "net_spin_μB": 0, "structure": "One In lies 2.43 Å beyond the sheet's outer plane of atoms, in line with a site of Mo along the normal, with 3 Se at 3.08 Å.", "Bader_charges_e": ["In +0.75"], "one_electron_levels_in_the_gap_eV": {"HSE06": ["2.02: empty, 69% on Mo, 12% on Se, 10% on S, 9% on In", "2.09 (×2): empty, 43% on Mo, 28% on Se, 19% on In, 11% on S"], "r²SCAN+rVV10 with spin–orbit coupling": ["1.51 (×2): empty", "1.57 (×2): empty"]}, "charge_correction_eV": 0.93, "nearest_atoms": ["In 0.00 0.00 -4.06", "Se 0.00 1.89 -1.62", "Se -1.63 -0.94 -1.62", "Se 1.63 -0.94 -1.62", "Mo 0.00 0.00 0.04"], "next_states_found": [{"higher_by_eV": {"HSE06": 0.11}, "net_spin_μB": 0, "structure": "One In lies 2.52 Å beyond the sheet's outer plane of atoms, in a hollow, with 3 Se at 3.14 Å."}]}, {"charge": 0, "method": "HSE06", "net_spin_μB": 1, "structure": "One In lies 2.41 Å beyond the sheet's outer plane of atoms, in line with a site of Mo along the normal, with 3 Se at 3.05 Å.", "largest_moments_μB": ["Mo 0.48", "In 0.15"], "Bader_charges_e": ["In +0.61"], "one_electron_levels_in_the_gap_eV": {"HSE06": ["1.63: up, filled, 61% on Mo, 15% on Se, 14% on In, 10% on S"], "r²SCAN+rVV10 with spin–orbit coupling": ["1.45: filled"]}, "nearest_atoms": ["In 0.00 0.00 -4.02", "Se -1.61 -0.93 -1.60", "Se 1.62 -0.93 -1.60", "Se 0.00 1.87 -1.60", "Mo 0.01 0.01 0.10"], "next_states_found": [{"higher_by_eV": {"HSE06": 0.1}, "net_spin_μB": 1, "structure": "One In lies 2.34 Å beyond the sheet's outer plane of atoms, in line with a site of Mo along the normal, with 3 Se at 2.88 and 3.09 (×2) Å."}]}, {"charge": -1, "method": "HSE06", "net_spin_μB": 0, "structure": "One In lies 2.32 Å beyond the sheet's outer plane of atoms, in line with a site of Mo along the normal, with 3 Se at 2.89 and 3.04 (×2) Å.", "largest_moments_μB": ["Mo 0.49", "Mo -0.49", "Mo -0.49", "Mo 0.28", "In 0.12", "Mo 0.07", "Mo 0.07"], "Bader_charges_e": ["In +0.54"], "one_electron_levels_in_the_gap_eV": {"HSE06": ["0.24: up, filled, 67% on Mo, 19% on S, 14% on Se", "1.65: up, filled, 61% on Mo, 15% on Se, 13% on In, 11% on S", "1.50: down, filled, 66% on Mo, 18% on Se, 14% on S"], "r²SCAN+rVV10 with spin–orbit coupling": ["1.43: filled", "1.52: filled"]}, "charge_correction_eV": 0.68, "nearest_atoms": ["In 0.00 0.00 -3.92", "Se 0.00 1.69 -1.57", "Se -1.61 -1.14 -1.60", "Se 1.61 -1.14 -1.60", "Mo 0.00 -0.22 0.10"], "next_states_found": [{"higher_by_eV": {"HSE06": 0.02}, "net_spin_μB": 2, "structure": "One In lies 2.41 Å beyond the sheet's outer plane of atoms, leaning from its nearest atom, with 1 Se at 2.81 Å."}, {"higher_by_eV": {"HSE06": 0.14}, "net_spin_μB": 0, "structure": "One In lies 2.42 Å beyond the sheet's outer plane of atoms, bridging two atoms, with 2 Se at 2.89 Å."}]}], "lowest_neutral_shapes_of_the_search": [{"method": "r²SCAN+rVV10, roughly, in the small cell", "above_the_lowest_eV": 0.0, "net_spin_μB": 1, "structure": "One In lies 2.36 Å beyond the sheet's outer plane of atoms, bridging two atoms, with 2 Se at 2.94 Å."}, {"method": "r²SCAN+rVV10, roughly, in the small cell", "above_the_lowest_eV": 0.01, "net_spin_μB": 1, "structure": "One In lies 2.34 Å beyond the sheet's outer plane of atoms, in line with a site of Mo along the normal, with 3 Se at 3.00 Å."}, {"method": "r²SCAN+rVV10, roughly, in the small cell", "above_the_lowest_eV": 0.07, "net_spin_μB": 1, "structure": "One In lies 2.44 Å beyond the sheet's outer plane of atoms, in a hollow, with 3 Se at 3.02, 3.04 and 3.09 Å."}], "run_times": ["r²SCAN+rVV10 single point in our DFT code (48 atoms): 18 s on 4 vCPUs (AMD EPYC).", "r²SCAN+rVV10 rough relaxations of the search, up to eight in turn, in our DFT code, 18 runs (49 atoms): 71 to 9,451 s each on 4 vCPUs (AMD EPYC 9755).", "relaxations with a learned potential, and not DFT (49 atoms): 6 s on one shared H100.", "r²SCAN+rVV10 single point in our DFT code, 5 runs (108 to 109 atoms): 32 to 151 s each on 16 vCPUs (AMD EPYC, AMD EPYC 9755).", "r²SCAN+rVV10 relaxation in our DFT code, 15 runs (109 atoms): 81 to 1,615 s each on 16 vCPUs (AMD EPYC 9755, Intel Xeon 6975P-C).", "HSE06 single point in our DFT code (108 atoms): 18 s on one H200.", "HSE06 relaxation in our DFT code, 9 runs (109 atoms): 12 to 39 s each on one H100.", "HSE06 search for a lower electronic state in our DFT code, 3 runs (109 atoms): 37 to 44 s each on one H100.", "r²SCAN+rVV10 search for a lower electronic state in our DFT code, 4 runs (109 atoms): 473 to 986 s each on 16 vCPUs (AMD EPYC 9755).", "screened hybrid single point in our DFT code (108 atoms): 24 s on one H200.", "screened hybrid single point with a search for a lower electronic state in our DFT code, 3 runs (109 atoms): 36 to 104 s each on one H100.", "rev-vdW-DF2 single point in our DFT code (108 atoms): 30 s on 16 vCPUs (AMD EPYC).", "rev-vdW-DF2 relaxation with a search for a lower electronic state in our DFT code, 3 runs (109 atoms): 64 to 415 s each on 16 vCPUs (AMD EPYC 9755, Intel Xeon 6975P-C).", "r²SCAN+rVV10 spin–orbit single point in our DFT code (108 atoms): 14 s on one H200.", "r²SCAN+rVV10 spin–orbit single point with a search for a lower electronic state in our DFT code, 3 runs (109 atoms): 19 to 54 s each on one H100."]}